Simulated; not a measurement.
{"conductor": "CuAl2 (θ phase)", "grain_boundary": "asymmetric 31° boundary (-5 -3 4)/(-3 2 1)", "guest": "C", "series": ["C at the asymmetric 31° boundary (-5 -3 4)/(-3 2 1) of CuAl2 (θ phase)", "1.81 guests per nm² at the asymmetric 31° boundary (-5 -3 4)/(-3 2 1) of CuAl2 (θ phase)"], "method_of_the_energies": "Plane-wave PAW DFT in our DFT code, at 0 K, without vibrations or spin–orbit coupling. The periodic cell has 238 atoms, and two boundaries about 15 Å apart, which an inversion makes alike. r²SCAN relaxed its atoms (to 0.015 eV/Å, on a coarser mesh, and without the program's test for saddles) and its third vector. The energies are single points on a mesh of 18 k-points in the whole zone, in a single layer along the normal, with a Gaussian smearing of 0.15 eV extrapolated to none, and with the search for lower electronic states on. Those in PBEsol and RPBE are on r²SCAN's structures, scaled evenly to each method's own bulk volume. The plane waves fade out smoothly around 540 eV in r²SCAN, 510 eV in PBEsol and 510 eV in RPBE. The segregation energy is the mean cost of moving a guest to the boundary from the perfect crystal, so a negative one favours the boundary. In the perfect crystal the guest is taken as an added atom, and has the lowest of 3 forms that r²SCAN relaxed, in holes that a learned potential proposed. That cell is fixed, and has 144 sites and 66 k-points. Any of the host's formula units that are gained or lost count at the bulk's energy. The clean boundary has the same cutoffs and k-points.", "method_of_the_resistance": "Landauer transmission at zero bias between two semi-infinite perfect crystals, from plane-wave PAW DFT in our DFT code, in r²SCAN, PBEsol and LAK (the meta-GGA of Lebeda, Aschebrock and Kümmel), all on one structure. The junction's potential comes from a slab of 347 atoms, with about 15 Å or more of each crystal, k-points that span 38 Å or more, a Gaussian smearing of 0.1 eV and no search for lower electronic states. Each crystal's potential comes from a bulk run of its own. The plane waves fade out smoothly around 540 eV in r²SCAN, 510 eV in PBEsol and 570 eV in LAK. The conductance per area, G, is averaged over the electrons' energies at 300 K, with the atoms at rest, and is summed over 42 inequivalent k-points in r²SCAN, on a fixed mesh of 10×8. With G₁ and G₂ the perfect crystals' ballistic conductances, the specific resistance is 1/G − (1/G₁ + 1/G₂)/2, a formula that takes the arriving electrons' directions to be randomised. 1 fΩ m² is 10⁻¹⁵ Ω m². The junction is one boundary of the periodic cell, cut midway to the next on each side, and not relaxed again. The program's second, refined self-consistent run was left out.", "structure_found_by": "The clean boundary is the lowest that r²SCAN relaxed after a search on learned potentials. Each of its repeats was given 2 guests. 4 independent searches, and one more from their best, made 12,705 trials on the learned NEP89 and PET-MAD-XS, many with annealing, that varied the guests' places and the host's atoms. The learned PET-MAD ranked the best, and another learned potential annealed the lowest again. r²SCAN relaxed 14 candidates, and this is the lowest that ended soundly, as the relaxation's mesh ranked them. No larger repeat was tried, and the search kept the boundary to a layer about 10 Å thick. The host could rebuild, so the added resistance includes any change of the host's own form, and the segregation energy any gain that the clean boundary's search had missed.", "tests": "For three lone O and C atoms at such boundaries in Ru and Cu, finer meshes at the boundary changed the segregation energy by at most 0.025 eV (2.5%). A finer sum over k-points, with 15 Å of each crystal in place of 11, changed the added resistance by at most 3% of itself. Thicker grains weren't tested with a guest. Without one, grains about 1.7 times as thick changed the resistance by 7% in MoSi2, by 4% in Cu and by under 2% in seven other conductors. On 15 ordered grain boundaries in 11 conductors, 25 Å of each crystal in the slab changed the resistance by at most 0.5%. As a second code, SIESTA with TBtrans repeated 21 of our smaller general boundaries and faults in PBEsol, on the same structures and by the same formula. Of those, 9 had guests, and all were drawn at random. Our DFT code's whole resistance differed from SIESTA's by a median 0.9%, and by at most 19%.", "lab_check": "We found no usable measurement of what a known amount of an impurity adds to a boundary's resistance. On elemental metals' clean boundaries this method missed its lab check, as in earlier studies, since real polycrystals resisted up to several times as much. These energies haven't been compared with measurements.", "geometry": {"chosen": "At random, from the boundaries with unlike planes on the two sides that fit a small periodic cell, are turned by over 15° and lie over 10° from a symmetric one. It stands for a general boundary, but isn't a draw from a real film's.", "lower grain": {"plane": "(-5 -3 4)", "along_x": "[1 -3 -1]"}, "upper grain": {"plane": "(-3 2 1)", "along_x": "[-1 -1 -1]"}, "disorientation_deg": 31, "that_smallest_equivalent_rotation's_axis_from_the_boundary's_normal_deg": 90, "largest_strain_of_either_grain_in_the_plane_percent": 0.4, "r²SCAN_lattice_constants_A": [6.001, 6.001, 4.8]}, "guests_per_nm2": 1.81, "segregation_energy_eV": {"r²SCAN": -0.8, "PBEsol": -0.73, "RPBE": -0.69}, "resistance": {"r²SCAN": {"specific_resistance_fOhm_m2": 1.16, "conductance_per_fOhm_m2": 0.4517, "perfect_crystal's_ballistic_conductance_per_fOhm_m2": {"lower grain": 0.962, "upper grain": 0.933}, "percent_of_channels_reflected": {"lower grain": 53.0, "upper grain": 51.6}, "percent_that_must_reflect_for_want_of_a_channel_at_the_same_wavevector_of_this_cell": {"lower grain": 7.0, "upper grain": 4.0}, "change_in_the_resistance_on_every_other_k_point_percent": 0.1}, "PBEsol": {"specific_resistance_fOhm_m2": 1.09, "conductance_per_fOhm_m2": 0.4736, "perfect_crystal's_ballistic_conductance_per_fOhm_m2": {"lower grain": 0.995, "upper grain": 0.964}, "percent_of_channels_reflected": {"lower grain": 52.4, "upper grain": 50.9}, "percent_that_must_reflect_for_want_of_a_channel_at_the_same_wavevector_of_this_cell": {"lower grain": 6.0, "upper grain": 3.0}, "change_in_the_resistance_on_every_other_k_point_percent": 1.0}, "LAK": {"specific_resistance_fOhm_m2": 1.19, "conductance_per_fOhm_m2": 0.4405, "perfect_crystal's_ballistic_conductance_per_fOhm_m2": {"lower grain": 0.944, "upper grain": 0.915}, "percent_of_channels_reflected": {"lower grain": 53.3, "upper grain": 51.9}, "percent_that_must_reflect_for_want_of_a_channel_at_the_same_wavevector_of_this_cell": {"lower grain": 7.0, "upper grain": 4.0}, "change_in_the_resistance_on_every_other_k_point_percent": -0.3}}, "its_range_across_methods_as_percent_of_their_mean": 9.0, "resistivity_that_one_such_boundary_across_a_line_every_10_nm_would_add_uOhm_cm": {"r²SCAN": 11.6, "PBEsol": 10.9, "LAK": 11.9}, "the_clean_boundary": {"r²SCAN_energy_J_m2": 0.49, "specific_resistance_fOhm_m2": {"r²SCAN": 0.999, "PBEsol": 0.932, "LAK": 1.03}}, "added_resistance": {"fOhm_m2": {"r²SCAN": 0.159, "PBEsol": 0.159, "LAK": 0.16}, "as_percent_of_the_clean": {"r²SCAN": 15.9, "PBEsol": 17.0, "LAK": 15.5}, "agreement": "Every method has the resistance rise.", "fOhm_m2_on_every_other_k_point": {"r²SCAN": 0.153, "PBEsol": 0.153, "LAK": 0.152}}, "the_boundary": {"about": "In r²SCAN, against the perfect crystal with as many atoms. An atom is disturbed if its dozen or so nearest neighbours lie, as a root mean square, over 0.24 Å from their places on either side, where one of the wrong element counts as missing. Those counts, the distances and the holes are of the host's atoms alone. A guest's neighbours reach to 1.25 times its shortest bond to another element, allowing for the atoms' sizes.", "guests": [{"height_over_the_boundary's_plane_A": 1.6, "neighbours_A": [["Al", 1.98], ["Al", 1.98], ["Al", 2.02], ["Al", 2.08], ["Al", 2.08]], "Voronoi_volume_A3": 10.4}, {"height_over_the_boundary's_plane_A": -0.1, "neighbours_A": [["Al", 1.97], ["Al", 1.99], ["Al", 2.0], ["Al", 2.01], ["Al", 2.1]], "Voronoi_volume_A3": 10.2}], "the_guest_in_the_bulk": {"sort": "an added atom", "neighbours_A": [["Al", 1.96], ["Al", 1.96], ["Al", 1.96], ["Al", 1.96]], "Voronoi_volume_A3": 10.9}, "with_the_guests": {"repeat's_area_A2": 110.3, "excess_volume_A3_per_A2": 0.15, "disturbed_atoms_per_nm2": 45.3, "thickness_of_their_layer_A": 7.7, "change_in_pairs_within_2.96_A_per_nm2": {"Al–Al": 24.5, "Al–Cu": -4.5, "Cu–Cu": 1.8}, "shortest_distances_A": {"Al–Al": {"here": 2.6, "in_the_bulk": 2.7}, "Al–Cu": {"here": 2.37, "in_the_bulk": 2.56}, "Cu–Cu": {"here": 2.37, "in_the_bulk": 2.4}}, "roomiest_hole's_distance_to_its_atoms_A": {"here": 2.15, "in_the_bulk": 1.85}}, "clean": {"repeat's_area_A2": 110.3, "excess_volume_A3_per_A2": 0.05, "disturbed_atoms_per_nm2": 42.6, "thickness_of_their_layer_A": 7.5, "change_in_pairs_within_2.96_A_per_nm2": {"Al–Al": 19.9, "Al–Cu": -2.7, "Cu–Cu": -0.9}, "shortest_distances_A": {"Al–Al": {"here": 2.62, "in_the_bulk": 2.7}, "Al–Cu": {"here": 2.34, "in_the_bulk": 2.56}, "Cu–Cu": {"here": 2.35, "in_the_bulk": 2.4}}, "roomiest_hole's_distance_to_its_atoms_A": {"here": 2.13, "in_the_bulk": 1.85}}}, "structure": {"repeat_in_the_plane_A": [[9.7691, 0.0, 0.0], [3.799, 11.289, 0.0]], "lower_crystal": {"fills_the_heights_below_A": 0.0, "vectors_A": [[-9.7691, 0.0, 0.0], [-3.799, -11.289, 0.0], [3.1029, 3.6834, 0.7826]], "atoms_A": [["Cu", 10.455, 4.427, 2.738], ["Cu", 9.874, 6.146, 4.306], ["Al", 7.407, 4.382, -0.218], ["Al", 11.671, 6.669, 2.565], ["Al", 10.498, 5.018, 0.249], ["Al", 8.58, 6.032, 2.099]]}, "atoms_between_A": [["Al", 6.174, 6.909, 0.217], ["Al", 10.508, 5.018, 0.242], ["Cu", 4.938, 4.651, 0.379], ["Cu", 11.715, 10.305, 0.395], ["Al", 6.178, 9.969, 0.539], ["Al", 10.506, 8.073, 0.568], ["Al", 9.254, 10.601, 1.014], ["Al", 3.83, 8.711, 1.023], ["Cu", 1.265, 2.696, 1.165], ["Cu", 8.051, 8.378, 1.186], ["Al", 5.476, 2.321, 1.288], ["Al", 9.817, 0.459, 1.343], ["Al", 8.582, 2.958, 1.762], ["Al", 3.12, 1.089, 1.838], ["Cu", 4.374, 6.395, 1.929], ["Cu", 7.358, 0.715, 1.973], ["Al", 8.604, 6.056, 2.08], ["Al", 3.134, 4.156, 2.112], ["Al", 6.267, 4.77, 2.529], ["Al", 11.673, 6.663, 2.551], ["Cu", 10.453, 4.43, 2.71], ["Cu", 7.461, 10.088, 2.782], ["Al", 6.24, 7.86, 2.885], ["Al", 11.682, 9.722, 2.921], ["Al", 4.99, 10.371, 3.365], ["Al", 9.323, 8.474, 3.414], ["Cu", 6.77, 2.451, 3.478], ["Cu", 3.775, 8.129, 3.499], ["Al", 1.197, 2.137, 3.68], ["Al", 5.565, 0.204, 3.733], ["Al", 4.283, 2.699, 4.015], ["Al", 8.666, 0.849, 4.195], ["Cu", 9.86, 6.156, 4.272], ["Al", 4.279, 5.748, 4.343], ["Cu", 3.046, 0.519, 4.365], ["Al", 8.677, 3.875, 4.422], ["Al", 7.431, 6.43, 4.823], ["Cu", 6.251, 4.209, 4.992], ["Al", 1.887, 4.539, 4.998], ["Cu", 13.005, 9.861, 5.161], ["Al", 11.718, 7.65, 5.172], ["Al", 7.472, 9.497, 5.288], ["Al", 5.128, 8.185, 5.614], ["Al", 10.531, 10.11, 5.829], ["Cu", 9.315, 7.856, 5.935], ["Al", 6.708, 1.914, 5.943], ["Cu", 2.379, 2.304, 5.969], ["Al", 1.22, 0.119, 6.056], ["Al", 4.275, 3.731, 6.427], ["Al", 4.423, 0.631, 6.44], ["Cu", 5.577, 5.953, 6.464], ["Al", 9.681, 2.639, 6.565], ["Al", 9.653, 5.496, 6.708], ["Cu", 8.486, 0.365, 6.763], ["Al", 3.175, 6.165, 7.01], ["Al", 7.365, 7.553, 7.405], ["Cu", 8.727, 9.688, 7.56], ["Al", 3.785, 9.464, 7.565], ["Al", 6.847, 4.275, 7.59], ["Al", 10.908, 7.709, 7.867], ["C", 5.091, 11.034, 8.033], ["Cu", 5.349, 2.244, 8.074], ["Al", 1.794, 4.024, 8.264], ["Al", 2.453, 1.355, 8.282], ["Cu", 5.08, 7.322, 8.346], ["Al", 7.791, 1.92, 8.616], ["Cu", 9.003, 4.158, 8.636], ["Cu", 4.466, 4.607, 8.644], ["Al", 11.096, 10.264, 8.705], ["Al", 6.476, 9.856, 8.793], ["Al", 4.915, 0.194, 9.379], ["Cu", 7.511, 6.074, 9.443], ["Cu", 2.742, 6.167, 9.484], ["Al", 9.745, 0.017, 9.504], ["Al", 8.782, 8.354, 9.733], ["C", 2.025, 2.603, 9.761], ["Al", 3.851, 8.398, 10.06], ["Al", 10.033, 5.848, 10.144], ["Cu", 11.191, 8.084, 10.325], ["Al", 9.927, 2.694, 10.403], ["Cu", 6.382, 8.066, 10.424], ["Al", 5.385, 2.839, 10.458], ["Al", 5.176, 5.905, 10.56], ["Al", 2.896, 4.061, 10.853], ["Al", 7.676, 4.083, 10.95], ["Cu", 10.111, 10.109, 11.064], ["Al", 2.634, 1.131, 11.093], ["Al", 7.546, 1.026, 11.217], ["Cu", 5.257, 10.078, 11.235], ["Al", 7.657, 9.78, 11.814], ["Cu", 5.071, 0.706, 11.866], ["Cu", 0.229, 0.683, 11.942], ["Al", 12.449, 9.83, 11.95], ["Al", 2.71, 6.66, 12.007], ["Al", 7.651, 6.655, 12.038], ["Al", 9.992, 7.955, 12.534], ["Al", 5.123, 7.925, 12.625], ["Cu", 3.938, 2.628, 12.673], ["Cu", 8.843, 2.642, 12.7], ["Al", 10.037, 4.879, 12.713], ["Al", 5.181, 4.786, 12.911], ["Cu", 2.683, 4.536, 13.406], ["Al", 6.382, 2.332, 13.418], ["Al", 1.481, 2.32, 13.453], ["Cu", 7.632, 4.561, 13.491], ["Al", 10.158, 10.592, 13.601], ["Al", 5.294, 10.582, 13.696], ["Al", 3.851, 0.526, 14.105], ["Al", 8.728, 0.513, 14.152], ["Cu", 11.301, 6.502, 14.218], ["Cu", 6.424, 6.496, 14.282], ["Al", 7.664, 8.724, 14.329], ["Al", 12.556, 8.719, 14.365], ["Al", 8.868, 6.236, 14.944], ["Al", 3.958, 6.193, 14.959], ["Cu", 10.112, 8.457, 15.007], ["Cu", 5.223, 8.427, 15.073], ["Al", 3.98, 3.156, 15.171], ["Al", 8.87, 3.144, 15.207]], "upper_crystal": {"fills_the_heights_above_A": 15.438, "vectors_A": [[-4.8846, 0.0, 0.0], [1.0856, -11.289, 0.0], [-2.3837, 3.8727, 1.57]], "atoms_A": [["Cu", 11.297, 6.505, 14.261], ["Cu", 10.108, 8.444, 15.044], ["Al", 8.875, 3.151, 15.188], ["Al", 10.029, 7.924, 12.547], ["Al", 10.048, 4.858, 12.763], ["Al", 8.856, 6.217, 14.972]]}}, "run_times": ["search for the boundary's low forms, on the learned potentials NEP89, PET-MAD-XS and PET-MAD, 5 runs: 5,632 to 5,665 s each on 32 vCPUs (AMD EPYC, Intel Xeon).", "anneals by molecular dynamics, and relaxations with a learned potential, and not DFT (238 atoms): 562 s on one shared H100.", "r²SCAN relaxation of a form of the boundary, in our DFT code, 14 runs (238 atoms): 13 to 24 s each on one H100.", "r²SCAN single points of the grains' perfect crystals, in our DFT code (6 atoms): 6 s on one H200.", "r²SCAN relaxation of the clean boundary, in our DFT code (234 atoms): 15 s on one H200.", "relaxations of the guest in the perfect crystal's holes, on the learned potential PET-MAD (145 atoms): 121 s on 32 vCPUs (AMD EPYC).", "r²SCAN relaxation of the guest in the perfect crystal, in our DFT code, 3 runs (145 atoms): 13 to 15 s each on one H200.", "r²SCAN single point of the perfect supercell, in our DFT code, 2 runs (144 atoms): 9 to 60 s each on one H200.", "r²SCAN single point of the guest in the perfect crystal, in our DFT code (145 atoms): 52 s on one H200.", "PBEsol relaxation of the bulk, in our DFT code (6 atoms): 36 s on 16 vCPUs (AMD EPYC).", "PBEsol single point of the guest in the perfect crystal, in our DFT code (145 atoms): 30 s on one H200.", "PBEsol single point of the perfect supercell, in our DFT code (144 atoms): 23 s on one H200.", "RPBE relaxation of the bulk, in our DFT code (6 atoms): 35 s on 16 vCPUs (AMD EPYC).", "RPBE single point of the guest in the perfect crystal, in our DFT code (145 atoms): 40 s on one H200.", "RPBE single point of the perfect supercell, in our DFT code (144 atoms): 26 s on one H200.", "r²SCAN single point of the bicrystal with its guests, in our DFT code (238 atoms): 54 s on one H100.", "r²SCAN single points of the grains' perfect crystals, in our DFT code (6 atoms): 16 s on one H100.", "PBEsol single point of the bicrystal with its guests, in our DFT code (238 atoms): 31 s on one H100.", "PBEsol single points of the grains' perfect crystals, in our DFT code (6 atoms): 13 s on one H100.", "RPBE single point of the bicrystal with its guests, in our DFT code (238 atoms): 32 s on one H100.", "RPBE single points of the grains' perfect crystals, in our DFT code (6 atoms): 15 s on one H100.", "r²SCAN single point of the bicrystal, in our DFT code (234 atoms): 45 s on one H100.", "PBEsol single point of the bicrystal, in our DFT code (234 atoms): 30 s on one H100.", "RPBE single point of the bicrystal, in our DFT code (234 atoms): 33 s on one H100.", "r²SCAN transmission in our DFT code, 2 runs (345 to 347 atoms): 157 s each on one H100.", "PBEsol transmission in our DFT code, 2 runs (345 to 347 atoms): 130 to 131 s each on one H100.", "LAK transmission in our DFT code, 2 runs (345 to 347 atoms): 161 to 168 s each on one H100.", "r²SCAN relaxation of the boundary with its guests taken out again, in our DFT code (234 atoms): 18 s on one H100."]}